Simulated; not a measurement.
{"subject": "Segregation of Mo to the coincidence interface of Ru(0001) with bcc Ta(110)", "series": ["Guests at the coincidence interface of Ru(0001) with bcc Ta(110), in which the guest changes", "Mo at the interfaces of Ru (hcp), in which the other material or the faces that meet changes"], "method": "Plane-wave PAW r²SCAN, at a cutoff of 450 eV, with no spin–orbit coupling, zero-point energy or entropy. The periodic cell has 124 sites and one guest for every 0.76 nm² of the interface, 8.1 Å from its images. Its size is fixed, and its second interface, whose atoms are held, is 15.1 Å away across the Ru. The learned potential PET-MAD proposed forms at the interface from 27 starts. r²SCAN relaxed 7 of those forms, mostly the likeliest to be lowest. The perfect crystal, in a cell of 96 sites, was searched likewise. The starts had the guest both on sites and in holes, and an atom that it replaces goes to the perfect crystal. A guest beside a vacancy wasn't tried, and a large one may lie lower there. Nor was it tried on the sites of the Ta or inside that, where it may lie lower. Relaxations ran to 0.015 eV/Å, looser than the program's default, on 5 k-points with a Gaussian smearing of 0.25 eV. Each energy is a single point on 31 k-points, at a smearing of 0.15 eV, with a search for lower electronic states, extrapolated to no smearing. In those the program solves a few k-points and interpolates to the rest, which isn't its default, and the search's trials take a coarser mesh. The other cells' meshes are about as dense. The other methods are such single points on r²SCAN's lowest structures, scaled to their own volume of Ru: PBEsol (360 eV, lengths × 0.9954) and RPBE (360 eV, lengths × 1.0116). Neighbours are an element's atoms up to 1.25 times as far as its nearest. A segregation energy is a form's energy less that of the guest's lowest form in the perfect crystal, so a negative one means that the interface binds it. Whether the guest would dissolve or precipitate isn't tested.", "known_errors": "In our tests on 6 cases at interfaces, twice the area moved the lowest segregation energy by 0.04 eV on average (8% of the mean size, and at most 0.11 eV), and the change in the work of separation by 0.07 eV on average (8% of the mean size, and at most 0.18 eV). Harder searches on other potentials found a form over 0.05 eV lower, in the bulk or at the interface, in none of 20 random cases, and on the faces in 4 of 20. None of those tests had a compound wire or SiO2. ", "lab_check": "Too few measurements could be compared to pass or fail our segregation energies at interfaces. Against the only one, a loosely measured enthalpy at Al's interface with Al₂O₃, r²SCAN bound the guest too weakly, by 57% of the measured size.", "clean_interface": {"method": "r²SCAN", "surface_cells_of_wire_and_partner": [6, 5], "angle_between_their_shortest_lattice_vectors_deg": 19.5, "wire_strain_percent": 0, "partner_principal_strains_percent": [0.2, -1.8], "wire_thickness_A": 15.1, "partner_thickness_A": 9.4, "wire_atoms_in_a_full_layer": 12, "wire_atoms_added_at_the_interface": 0, "wires_outer_layers": [{"atoms": 12, "spacing_from_the_partners_first_layer_A": 2.3}], "pairs_across_the_interface": {"Ru-Ta": {"shortest_A": 2.49, "within_3.79_A": {"pairs_per_nm2": 57.9, "mean_A": 3.06}}}, "work_of_separation_J_m2": 5.22, "work_of_parting_one_layer_within_the_wire_J_m2": 4.83, "found_by": "learned potentials' searches over translations and the number of the wire's atoms, with the lowest forms relaxed in r²SCAN. The orientation and termination were chosen, and the interface was kept sharp."}, "in_the_perfect_crystal": [{"form": "in place of Ru", "r²SCAN": {"site_without_the_guest": {"neighbours": "12 Ru at a mean 2.67 Å", "Voronoi_volume_A3": 13.5}, "guest_to_neighbours_A": {"Ru": [2.65, 2.65, 2.65, 2.65, 2.65, 2.65, 2.72, 2.72, 2.72, 2.72, 2.72, 2.72]}, "guest_Voronoi_volume_A3": 13.7, "largest_move_of_the_host_A": 0.02, "guest_Bader_charge_e": 0.85}}], "at_the_interface": [{"form": "in place of Ru, 3.3 Å from the plane", "such_places_per_nm2": 2.63, "r²SCAN": {"site_without_the_guest": {"neighbours": "12 Ru at a mean 2.67 Å", "Voronoi_volume_A3": 13.5}, "guest_to_neighbours_A": {"Ru": [2.62, 2.64, 2.65, 2.66, 2.67, 2.69, 2.7, 2.7, 2.71, 2.71, 2.73, 2.74]}, "guest_Voronoi_volume_A3": 13.6, "largest_move_of_the_host_A": 0.04, "guest_Bader_charge_e": 0.86, "segregation_energy_eV": -0.1}}, {"form": "in place of Ru, 3.3 Å from the plane", "such_places_per_nm2": 2.63, "r²SCAN": {"site_without_the_guest": {"neighbours": "12 Ru at a mean 2.67 Å", "Voronoi_volume_A3": 13.5}, "guest_to_neighbours_A": {"Ru": [2.63, 2.64, 2.65, 2.66, 2.66, 2.68, 2.7, 2.7, 2.71, 2.71, 2.73, 2.73]}, "guest_Voronoi_volume_A3": 13.7, "largest_move_of_the_host_A": 0.03, "guest_Bader_charge_e": 0.86, "segregation_energy_eV": -0.1}}, {"form": "in place of Ru, 3.3 Å from the plane", "such_places_per_nm2": 2.63, "r²SCAN": {"site_without_the_guest": {"neighbours": "12 Ru at a mean 2.67 Å", "Voronoi_volume_A3": 13.5}, "guest_to_neighbours_A": {"Ru": [2.61, 2.63, 2.63, 2.64, 2.64, 2.68, 2.69, 2.7, 2.71, 2.73, 2.75, 2.78]}, "guest_Voronoi_volume_A3": 13.6, "largest_move_of_the_host_A": 0.06, "guest_Bader_charge_e": 0.86, "segregation_energy_eV": -0.1}}, {"form": "in place of Ru, 3.3 Å from the plane", "such_places_per_nm2": 2.63, "r²SCAN": {"site_without_the_guest": {"neighbours": "12 Ru at a mean 2.67 Å", "Voronoi_volume_A3": 13.5}, "guest_to_neighbours_A": {"Ru": [2.59, 2.64, 2.64, 2.66, 2.69, 2.69, 2.7, 2.71, 2.71, 2.71, 2.72, 2.72]}, "guest_Voronoi_volume_A3": 13.6, "largest_move_of_the_host_A": 0.06, "guest_Bader_charge_e": 0.86, "segregation_energy_eV": -0.08}}, {"form": "in place of Ru, 3.3 Å from the plane", "such_places_per_nm2": 2.63, "r²SCAN": {"site_without_the_guest": {"neighbours": "12 Ru at a mean 2.67 Å", "Voronoi_volume_A3": 13.5}, "guest_to_neighbours_A": {"Ru": [2.63, 2.63, 2.64, 2.64, 2.66, 2.68, 2.69, 2.7, 2.71, 2.72, 2.73, 2.75]}, "guest_Voronoi_volume_A3": 13.6, "largest_move_of_the_host_A": 0.05, "guest_Bader_charge_e": 0.85, "segregation_energy_eV": -0.02}}, {"form": "in place of Ru, 3.3 Å from the plane (the tightest site)", "such_places_per_nm2": 2.63, "r²SCAN": {"site_without_the_guest": {"neighbours": "12 Ru at a mean 2.67 Å", "Voronoi_volume_A3": 13.4}, "guest_to_neighbours_A": {"Ru": [2.63, 2.64, 2.64, 2.65, 2.65, 2.68, 2.69, 2.7, 2.7, 2.73, 2.73, 2.73]}, "guest_Voronoi_volume_A3": 13.6, "largest_move_of_the_host_A": 0.04, "guest_Bader_charge_e": 0.85, "segregation_energy_eV": 0.0}}, {"form": "in place of Ru, 1.1 Å from the plane (the roomiest site)", "such_places_per_nm2": 2.63, "r²SCAN": {"site_without_the_guest": {"neighbours": "1 Ta at a mean 2.49 Å and 9 Ru at a mean 2.70 Å", "Voronoi_volume_A3": 14.6}, "guest_to_neighbours_A": {"Ru": [2.58, 2.59, 2.63, 2.66, 2.7, 2.73, 2.75, 2.82, 2.82], "Ta": [2.59]}, "guest_Voronoi_volume_A3": 14.8, "largest_move_of_the_host_A": 0.04, "guest_Bader_charge_e": 0.56, "segregation_energy_eV": 0.24}}], "lowest_form": {"segregation_energy_eV": {"r²SCAN": -0.1, "PBEsol": -0.11, "RPBE": -0.1}, "agreement": "The methods agree on the sign. In r²SCAN, PBEsol and RPBE the interface binds the guest. They span 0.01 eV, or 9% of the largest."}, "cohesion": {"method": "The cell is parted between its two materials by 13 Å of vacuum, with a dipole correction, and relaxed. The change in the work of separation is the guest's energy on the faces less that in its lowest form at the interface (Rice and Wang's measure), so a positive one strengthens it and a negative one embrittles it. This is ideal brittle parting, with no plasticity, and it matters only as far as the guest gathers there. r²SCAN relaxed 3 of the potential's forms on the faces. The two materials stay joined at the cell's second interface.", "lab_check": "This sort missed its lab check, of the sign of a guest's effect on adhesion. With the guest in the lowest form that counted on either face, r²SCAN (in some cases r²SCAN+rVV10) had the right sign in 12 of 13 cases where it lowers a measured adhesion, and in 6 of 11 where it raises one (3 of 11 before we found values on oxides' faces unsound, and stopped counting them). With the guest kept on the wire's face those were 9 of 13 and 9 of 11. Most of the measurements are loose, and a bare face can be far more reactive than a real one.", "doubts": ["Some of these results are doubtful; see the notes after them."], "with_the_guest_on_the_face_of_the_wire": {"form": "in place of Ru, 2.0 Å beneath the outermost plane of the face of Ru", "r²SCAN": {"site_without_the_guest": {"neighbours": "12 Ru at a mean 2.65 Å", "Voronoi_volume_A3": 13.2}, "guest_to_neighbours_A": {"Ru": [2.56, 2.56, 2.56, 2.68, 2.69, 2.69, 2.71, 2.71, 2.71, 2.71, 2.72, 2.72]}, "guest_Voronoi_volume_A3": 13.4, "largest_move_of_the_host_A": 0.02, "guest_Bader_charge_e": 0.92, "change_in_work_function_eV": -0.06, "segregation_energy_eV": -0.37}, "change_in_work_of_separation_eV_per_guest": {"r²SCAN": -0.26, "PBEsol": -0.23, "RPBE": -0.24}}, "with_the_guest_on_the_face_of_the_other_material": {"form": "added, 1.7 Å beyond the outermost plane of the face of Ta", "r²SCAN": {"guest_to_neighbours_A": {"Ta": [2.47, 2.47, 2.79, 2.79]}, "largest_move_of_the_host_A": 0.11, "guest_Bader_charge_e": -0.53, "change_in_work_function_eV": -0.54}}, "notes_on_the_results": {"doubts": ["The clean Ru parts more easily within itself, so this isn't where the joint would break, and its own atoms may also gain by staying on the other face."]}}, "structure": {"about": "The lowest form at the interface, relaxed in r²SCAN, in Å, from the guest outwards. The interface is normal to z.", "cell": [[-4.056, 7.026, 0.0], [-6.76, -7.026, 0.0], [-0.544, -0.341, 24.447]], "atoms": "Mo 0.00 0.00 0.00; Ru 0.13 1.49 2.15; Ru -1.36 -0.76 -2.13; Ru 1.37 -0.77 -2.13; Ru 0.01 1.58 -2.14; Ru -1.41 -0.73 2.14; Ru -1.32 2.34 -0.04; Ru -1.37 -2.33 -0.02; Ru 1.34 -2.35 -0.02; Ru 1.41 -0.85 2.15; Ru 2.71 0.04 -0.02; Ru -2.73 0.03 -0.02; Ru 1.37 2.37 -0.02; Ru -0.08 -3.03 2.11; Ru -2.64 1.64 2.11; Ru 0.00 -3.10 -2.13; Ru -2.69 1.58 -2.13; Ru 2.71 1.57 -2.13; Ru 2.75 1.64 2.12; Ru 0.00 0.01 -4.26; Ta 0.01 -0.75 4.39; Ru 4.02 -0.72 2.13; Ru -1.39 3.85 2.11; Ru -4.03 -0.84 2.13; Ru -4.05 -0.77 -2.13; Ru -2.70 -3.11 -2.14; Ru 4.06 -0.76 -2.13; Ru -1.35 3.91 -2.14; Ru 0.01 -4.66 -0.03; Ru 1.35 3.93 -2.14; Ru 1.28 3.99 2.11; Ru -2.75 -3.17 2.11; Ru -0.02 4.70 -0.03; Ta -0.62 2.10 4.43; Ru -1.35 -2.33 -4.29; Ru 2.71 0.02 -4.28; Ru -2.70 0.02 -4.28; Ru 1.35 -2.33 -4.29; Ta 2.41 0.61 4.42; Ru -1.35 2.36 -4.28; Ru 1.37 2.36 -4.29; Ta -3.00 0.60 4.41; Ru -2.67 -4.69 -0.04; Ru -5.40 0.00 -0.02; Ru 2.70 4.69 -0.03; Ta -2.38 -2.15 4.42; Ta 0.62 -3.63 4.43; Ta 3.03 -2.14 4.42; Ta 1.97 3.40 4.43; Ru -1.34 -5.46 -2.14; Ru -1.22 -5.53 2.12; Ru 0.01 -4.67 -4.28; Ru 4.06 2.36 -4.28; Ru 0.01 4.70 -4.28; Ru 1.35 -0.75 -6.42; Ru -1.35 -0.76 -6.42; Ru 0.00 1.58 -6.42; Ru 5.41 0.02 -4.27; Ru 2.71 4.70 -4.28; Ta -1.97 -4.94 4.43; Ta -1.47 -0.07 6.77; Ta 0.94 1.34 6.79; Ta 1.49 -1.45 6.78; Ru 0.01 -3.11 -6.42; Ru -2.69 1.57 -6.42; Ru 2.72 1.57 -6.43; Ta -0.92 -2.88 6.79; Ta -2.03 2.75 6.78; Ru -2.69 -3.10 -6.42; Ru -4.06 -0.75 -6.42; Ru 4.06 -0.76 -6.42; Ru 1.37 3.92 -6.42; Ru -1.34 3.93 -6.42; Ta 1.36 6.27 4.40; Ta 3.94 -0.07 6.78; Ta -3.92 -1.45 6.78; Ta 0.43 4.14 6.79; Ta 3.38 2.75 6.78; Ru -0.02 0.03 -8.53; Ru -1.35 -5.44 -6.42; Ta -0.41 -5.68 6.79; Ru -1.32 -2.33 -8.51; Ru 1.37 -2.31 -8.52; Ru 1.37 2.35 -8.53; Ru 2.69 0.01 -8.54; Ru -2.71 0.01 -8.54; Ru -1.35 2.38 -8.53; Ta 0.02 -0.78 9.10; Ta -0.53 2.02 9.12; Ta 2.43 0.64 9.12; Ta -2.98 0.64 9.12; Ta -2.43 -2.18 9.12; Ru 0.03 4.70 -8.51; Ru 0.01 -4.68 -8.53; Ru 4.06 2.38 -8.53; Ta 0.53 -3.58 9.12; Ta 2.98 -2.18 9.12; Ta 1.88 3.45 9.12; Ru 5.39 0.03 -8.53; Ru 2.72 4.72 -8.52; Ta -1.89 -5.01 9.12; Ru -1.39 -0.80 -10.66; Ru -0.02 1.64 -10.67; Ru 1.26 -0.70 -10.70; Ru 0.11 -3.17 -10.64; Ru -2.65 1.53 -10.69; Ta 1.37 6.25 9.10; Ru 2.76 1.53 -10.69; Ru -2.65 -3.01 -10.66; Ru 1.46 3.86 -10.64; Ru 4.02 -0.80 -10.66; Ru -1.30 4.01 -10.66; Ru -4.15 -0.70 -10.70; Ta -1.44 -0.07 11.49; Ta 0.93 1.34 11.50; Ta 1.57 -1.52 11.45; Ta -1.02 -2.84 11.48; Ta -2.06 2.67 11.48; Ru -1.38 -5.39 -10.67; Ta 3.97 -0.07 11.49; Ta -3.84 -1.52 11.45; Ta 0.33 4.18 11.48; Ta 3.34 2.67 11.48; Ta -0.43 -5.69 11.50"}, "run_times": ["relaxations with the learned potential PET-MAD, which propose the guest's sites, 3 runs (96 to 124 atoms): 124 to 247 s each on 16 vCPUs (AMD EPYC).", "r²SCAN relaxation, 13 runs (96 to 124 atoms): 79 to 716 s each on 8 vCPUs (AMD EPYC, Intel Xeon).", "r²SCAN single point, with a search for lower electronic states, in the DFT code, 2 runs (96 atoms): 659 to 853 s each on 8 vCPUs (AMD EPYC).", "PBEsol stresses of the perfect crystal, for its lattice, in the DFT code (2 atoms): 13 s on 16 vCPUs (AMD EPYC).", "PBEsol single point, with a search for lower electronic states, in the DFT code, 2 runs (96 atoms): 295 to 467 s each on 8 vCPUs (AMD EPYC).", "RPBE stresses of the perfect crystal, for its lattice, in the DFT code (2 atoms): 13 s on 16 vCPUs (AMD EPYC).", "RPBE single point, with a search for lower electronic states, in the DFT code, 2 runs (96 atoms): 255 to 448 s each on 8 vCPUs (AMD EPYC).", "r²SCAN single point, with a search for lower electronic states, in the DFT code, 8 runs (124 atoms): 827 to 3,142 s each on 16 vCPUs (AMD EPYC, Intel Xeon).", "PBEsol single point, with a search for lower electronic states, in the DFT code, 3 runs (124 atoms): 380 to 1,475 s each on 16 vCPUs (AMD EPYC, Intel Xeon).", "RPBE single point, with a search for lower electronic states, in the DFT code, 3 runs (124 atoms): 409 to 787 s each on 16 vCPUs (AMD EPYC, Intel Xeon).", "r²SCAN relaxation, in which at least one calculation stopped for want of memory, 5 runs: 363 to 751 s each on 8 vCPUs (AMD EPYC, Intel Xeon).", "r²SCAN relaxation (124 atoms): 16 s on one H200.", "r²SCAN relaxation, 2 runs (124 to 125 atoms): 462 to 592 s each on 16 vCPUs (Intel Xeon).", "r²SCAN relaxation, 2 runs (124 atoms): 16 to 22 s each on one H100.", "r²SCAN single point, with a search for lower electronic states, in the DFT code (124 atoms): 65 s on one H200.", "r²SCAN single point, with a search for lower electronic states, in the DFT code, 2 runs (124 to 125 atoms): 81 to 99 s each on one H100.", "PBEsol single point, with a search for lower electronic states, in the DFT code, 2 runs (124 to 125 atoms): 41 to 42 s each on one H100.", "RPBE single point, with a search for lower electronic states, in the DFT code, 2 runs (124 to 125 atoms): 35 to 41 s each on one H100."]}